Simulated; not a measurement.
{"formula": "MgCd3", "space_group": "P6_3/mmc", "property": "Bader charges", "method": {"name": "r²SCAN, with Bader's analysis of the density", "program": "our DFT code", "known_error": "In our tests on over 100 crystals, our DFT code's and VASP's mean charges of an element differed by 0.01 e in the median, and by about 0.3 e at most, in perchlorates, where our DFT code's match a calculation with all the electrons."}, "notes": ["A Bader charge is not an oxidation state: in a salt it's usually smaller, and in an alloy it also counts how the atoms share the space.", "Our own script averages the atoms' charges, and gives any maximum of the density on a bond between two like atoms of a non-metal or metalloid to those atoms.", "Electrons between the atoms, as in an electride, count as an atom's unless the density has a maximum there."], "structure": {"cell": {"a": 6.308, "c": 4.879}, "sites": [["Mg", "2c", "1/3", "2/3", 0.25], ["Cd", "6h", 0.833, 0.666, 0.25]], "relaxed_in": "r²SCAN", "starting_structure": "a measured one from the Crystallography Open Database"}, "values": {"mean_charges_e": {"Mg": 1.52, "Cd": -0.51}, "mean_basin_volumes_Å3": {"Mg": 7.2, "Cd": 25.6}}, "ground_state": {"method": "r²SCAN", "program": "our DFT code", "energy_above_hull_meV_per_atom": 0, "magnetic_order": "none"}, "run_times": {"this_property": ["Our DFT code, r²SCAN single point with Bader charges (8 atoms, 640 k-points): 15 s on 4 vCPUs (AMD EPYC)."]}}